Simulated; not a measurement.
{"formula": "Cs3LiPu2S6", "space_group": "C2/m", "property": "magnetic ordering temperature, exchange couplings and magnons", "method": {"name": "r²SCAN linear response, with a classical Monte Carlo", "program": "The DFT code and UppASD 6.0.2", "known_error": "Our tests had too few crystals with such spins to give its error."}, "notes": ["These values belong to the calculated collinear order, which may well not be the real one, and another order would have others.", "The spins are turned slightly, with all the electrons free to relax, and the energy is mapped on E = −Σ J e·e over pairs of unit vectors, so a positive J favours parallel spins.", "The response is on a k-mesh of 60 points, with 252 empty bands and a smearing of 0.05 eV.", "The Curie–Weiss temperature is much rougher than an ordering temperature, and can have the wrong sign where couplings compete.", "With the same couplings, quantum spins S would have mean-field and Curie–Weiss temperatures (S + 1)/S times as large as these classical ones.", "The remaining notes are on the crystal's structure and ground state.", "A partly filled 5f shell has several states in r²SCAN, and a calculation can end in one that is up to 0.1 eV per atom above the lowest, with another gap and another ranking of the magnetic orders.", "r²SCAN puts the filled 5f levels of plutonium too high and the empty ones too low, so the real gap may be much wider than r²SCAN's.", "With spin–orbit coupling a gap in r²SCAN+rVV10 is usually too narrow, so it needn't be nearer the real one than the gap without.", "r²SCAN+rVV10 can choose the wrong magnetic order, or give one to a crystal that really has none."], "caution": "Some of these results are doubtful; see the notes after them.", "structure": {"cell": {"a": 7.011, "b": 12.291, "c": 8.286, "beta": 106.42}, "sites": [["Cs", "2a", 0, 0, 0], ["Cs", "4g", 0, 0.3429, 0], ["Li", "2d", 0, 0.5, 0.5], ["Pu", "4h", 0, 0.1669, 0.5], ["S", "4i", 0.2112, 0, 0.6755], ["S", "8j", 0.2363, 0.3235, 0.6835]], "relaxed_in": "r²SCAN+rVV10", "starting_structure": "a calculated one from the Alexandria database"}, "values": {"curie_temperature_K": null}, "ground_state": {"method": "r²SCAN+rVV10", "program": "dft", "energy_above_hull_meV_per_atom": 29, "magnetic_order": "ferromagnetic", "kind_of_order_is_decided_in_this_method": false}, "notes_on_the_results": {"notes": ["Because of the f moments of Pu, none of the figures below is given as a value.", "In this calculation it is an insulator. Its spins are Pu 4.00 μB, with what they induce around them. Spin–orbit coupling is left out, and the functional describes the f moments of Pu badly, so what follows may be far from the truth.", "The chief couplings in meV, each with the first atom's number of such neighbours: Pu–Pu +13.6 (2 at 4.06 Å), +11.7 (1 at 4.10 Å), +0.29 (2 at 7.08 Å), +0.07 (2 at 7.08 Å), +0.02 (4 at 10.11 Å).", "All of one atom's couplings add up to: Pu +40.5 meV. The model fades them out between 7 and 14 Å, and each sum is of the faded ones, though the chief couplings are given whole.", "In the model this order is stable against every small turn, so no spiral, canting or other order lies lower.", "In a classical Monte Carlo (UppASD) it orders at 66 K, against 156 K in mean field. In one direction its order has next to no stiffness, since its layers or chains are hardly coupled or since couplings cancel, and a lone layer or chain of such spins never quite orders. So the Monte Carlo's figure is only an estimate: the temperature at which the order spreads across the finite sample that was simulated, or across one of its layers. Whether and where the real crystal orders would depend on its anisotropy and on quantum fluctuations, which are left out. The Curie–Weiss temperature is +156 K for these classical spins.", "Magnons, by UppASD's linear spin-wave theory without anisotropy: their band is 39 meV wide, and the stiffness D of ħω = Dq² is 24 meV Å², the geometric mean of three principal values that run from 1.9 to 96. That is an exchange stiffness A of 0.23 pJ/m.", "The remaining notes are on the crystal's structure and ground state.", "The ground state's moments on plutonium are the spins alone, without the orbital moments that spin–orbit coupling brings. The real moments on plutonium, and their order, may be quite different, or they may vanish.", "The magnetic order is undecided, since an order that lay near or below parallel spins in rougher runs has no final run on this structure.", "A distortion to a lower symmetry strains the crystal by up to 0.8% and shifts atoms by up to 0.01 Å, which is averaged out in the structure that is given."]}, "run_times": {"this_property": ["r²SCAN single point (24 atoms, 24 k-points, spin-polarised, light settings): 62 s on 16 vCPUs (Intel Xeon).", "r²SCAN single point with exchange couplings (24 atoms, 60 k-points, spin-polarised): 28 min on 32 vCPUs (Intel Xeon).", "UppASD, classical Heisenberg Monte Carlo temperature scan with the model's ground state and spin waves (4 spins and 120 couplings per cell, supercells of some thousands of spins): 46 s on 16 vCPUs (Intel Xeon).", "Together these used 15 vCPU-hours."]}}